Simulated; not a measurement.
{"formula": "K3Sm(PO4)2", "space_group": "P2_1/m", "property": "Bader charges", "method": {"name": "r²SCAN, with Bader's analysis of the density", "program": "our DFT code", "known_error": "In our tests on ten compounds of lanthanides with 4f in the core, our DFT code's charge on the lanthanide was 0.03 to 0.08 e higher than VASP's, and no other element's differed by more."}, "notes": ["A Bader charge is not an oxidation state: in a salt it's usually smaller, and in an alloy it also counts how the atoms share the space.", "Our own script averages the atoms' charges, and gives any maximum of the density on a bond between two like atoms of a non-metal or metalloid to those atoms.", "The remaining notes are on the crystal's structure and ground state.", "Sm is calculated as trivalent, with its 4f electrons held in the core, so their moment and levels are left out. Its PAW file is pslibrary's, regenerated with an added f projector that was set by agreement with VASP.", "Sm's empty 4f level may really lie below the conduction band, and narrow the gap.", "The gap in r²SCAN is usually too narrow, unless a real 4f level lies inside it."], "values": {"mean_charges_e": {"K": 0.87, "Sm": 2.32, "P": 3.85, "O": -1.58}, "mean_basin_volumes_Å3": {"K": 18.0, "Sm": 15.1, "P": 2.8, "O": 15.4}}, "structure": {"cell": {"a": 7.409, "b": 5.638, "c": 9.476, "beta": 90.78}, "sites": [["K", "2e", 0.0069, 0.25, 0.1901], ["K", "2e", 0.2993, 0.25, 0.9176], ["K", "2e", 0.8639, 0.25, 0.5923], ["Sm", "2e", 0.5065, 0.25, 0.2914], ["P", "2e", 0.308, 0.25, 0.5738], ["P", "2e", 0.7333, 0.25, 0.9128], ["O", "2e", 0.2175, 0.25, 0.4254], ["O", "2e", 0.5132, 0.25, 0.5496], ["O", "2e", 0.6762, 0.25, 0.0692], ["O", "2e", 0.9381, 0.25, 0.8991], ["O", "4f", 0.2524, 0.0264, 0.6568], ["O", "4f", 0.3461, 0.5269, 0.1611]], "relaxed_in": "r²SCAN", "starting_structure": "a calculated one from the Materials Project"}, "ground_state": {"method": "r²SCAN", "program": "our DFT code", "energy_above_hull_meV_per_atom": 0, "magnetic_order_without_4f_moments": "none"}, "run_times": {"this_property": ["Our DFT code, r²SCAN single point with Bader charges (28 atoms, 96 k-points): 19 s on 16 vCPUs (AMD EPYC)."]}}